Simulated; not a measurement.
{"formula": "CaP3O9", "space_group": "C222_1", "property": "effective masses", "method": {"name": "r²SCAN without spin–orbit coupling or phonons, as the bare bands' conductivity masses, averaged over each edge's carriers at 300 K", "program": "The DFT code and BoltzTraP2 26.3.1"}, "notes": ["A carrier's mass is the harmonic mean over directions.", "The distance to the next band is the least at one k-point, among the states within 0.1 eV of the edge.", "A density-of-states mass is that of one band with both spins which would hold as many carriers.", "The moments are held in their order, which a real crystal may have lost at 300 K. Another order, even of nearly the same energy, can halve or double a heavy mass.", "Values are capped at 50 mₑ. A heavier mass is only rough, and the interpolation's noise can make it far too light.", "Coordinates of k are in the reciprocal axes of the conventional cell.", "The remaining notes are on the crystal's structure and ground state.", "By the formula's charges, its anions' p bands have holes, which r²SCAN tends to spread too far. A real crystal would probably trap those, on single anions or between two, and so have a wider gap.", "r²SCAN can choose the wrong magnetic order, or give one to a crystal that really has none."], "caution": "Some of these results are doubtful; see the notes after them.", "structure": {"cell": {"a": 8.605, "b": 11.116, "c": 7.277}, "sites": [["Ca", "4a", 0.1097, 0, 0], ["P", "4a", 0.7557, 0, 0], ["P", "8c", 0.0089, 0.3319, 0.4539], ["O", "4b", 0, 0.3821, 0.25], ["O", "8c", 0.0069, 0.1998, 0.0354], ["O", "8c", 0.1382, 0.3919, 0.9548], ["O", "8c", 0.1538, 0.3849, 0.5375], ["O", "8c", 0.1544, 0.0215, 0.6712]], "relaxed_in": "r²SCAN", "starting_structure": "a calculated one from the Alexandria database"}, "values": {"electron_mass_mₑ": 4.2, "electron_masses_by_direction_mₑ": {"along b": 2.4, "along a": 3.4, "along c": "over 50"}, "electron_density_of_states_mass_mₑ": 5.9, "effective_density_of_conduction_states_at_300_K_per_cm3": 3.6e+20, "conduction_bottom_at": "zone-boundary point k = (0, 1, 0.5)", "distance_to_the_next_conduction_band_of_its_spin_eV": 0.0, "distance_to_the_conduction_bottom_of_the_other_spin_eV": "over 5", "hole_mass_mₑ": 9.4, "hole_masses_by_direction_mₑ": {"along a": 8.8, "along c": 8.9, "along b": 11}, "hole_density_of_states_mass_mₑ": 6.2, "effective_density_of_valence_states_at_300_K_per_cm3": 3.9e+20, "valence_top_at": "zone-boundary point k = (0, 1, 0)", "distance_to_the_next_valence_band_of_its_spin_eV": 0.0, "distance_to_the_valence_top_of_the_other_spin_eV": 0.05}, "ground_state": {"method": "r²SCAN", "program": "dft", "energy_above_hull_meV_per_atom": 89, "magnetic_order": "ferromagnetic", "kind_of_order_is_decided_in_this_method": false}, "notes_on_the_results": {"notes": ["The conduction band comes within 0.02 eV of its bottom at the zone-boundary point k = (0, 1, 0) too.", "Electrons, whose edge lies at the zone-boundary point k = (0, 1, 0.5): 2.35 mₑ along b, 3.43 along a and 240 along c, with a harmonic mean of 4.16. Their band comes within 0.02 eV of that edge at the zone-boundary point k = (0, 1, 0), where the gap counts as direct. Their density-of-states mass, that of one band with both spins which would hold as many carriers as all their valleys do, is 5.88 mₑ. Two bands of one spin meet at the edge, to within 5 meV. The other spin's edge lies about 6.33 eV higher.", "The gap of these bands, 0.40 eV, is well under HSE06's, 0.89, so their edges may be other states than the real ones, or have other shapes.", "The remaining notes are on the crystal's structure and ground state.", "The magnetic order is undecided, since the lowest states are too close to rank with confidence."], "on_the_method": {"known_error": "We have no test on magnets or on bands as narrow as its electrons' and holes', whose masses depend strongly on the functional, and whose real carriers often hop as small polarons."}}, "run_times": {"this_property": ["r²SCAN single point with band energies, 6 runs (26 atoms, 128 k-points, spin-polarised): from 23 s (bands at 1 k-point) to 1.8 min (bands at 320 k-points) on 16 vCPUs (AMD EPYC), summing to 7.1 min.", "BoltzTraP2, band interpolation and Boltzmann transport (26 atoms, 14 bands, 358 irreducible k-points): 6 s on 4 vCPUs (AMD EPYC).", "Together these used 1.9 vCPU-hours."]}}